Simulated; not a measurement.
{"material": "amorphous SiO₂/largely crystalline HfO₂ with an oxide layer of 50% La and 50% Ra", "family": "dipole layers between amorphous silica and largely crystalline hafnia", "design": {"dopant": "La", "codopant": "Ra", "share": 50}, "added_cations_1e14_per_cm2": {"La": 3.63, "Ra": 3.63}, "method": "Learned potentials made this structure. NEP89 quenched the two films, and PET-MAD relaxed them, and then, with every mass set to 25 u, melted the middle of the stack at 5000 K, held it at 3200 K for 4.5 ps, cooled it to 1400 K in 9 ps and then to 100 K, and relaxed it. r²SCAN at 500 eV (PAW, Γ point, dipole correction) then relaxed it for up to 12 steps, towards 0.12 eV/Å. Atoms tagged 0 stayed where the potentials put them, and those tagged 2 moved as one body. The undoped stacks' and crystalline oxides' values were calculated beforehand in the DFT code, with the same PAW files. A threshold shift is the vacuum step of a blank, which is the same stack with a layer of HfO₂, less this stack's.", "check_against_measurements": "This method missed its check: for six elements, differences between mean shifts were 0.32 V off, where 0.25 was allowed and predicting no change gives 0.44. That supports a large change's direction, and not its size. The other quantities are unchecked. No measured shift was compared for Ra.", "limits": "There is no silicon channel, gate metal or fixed charge, and the layer was put at the interface by hand. The potentials have no explicit long-range electrostatics. PET-MAD's energies favour large dipoles more than r²SCAN's do, so it probably exaggerates differences between layers. The slab's free faces can set its gap. The melt's height is fixed by an assumed volume for each oxide, which the added thickness mostly repeats.", "note": "This is one small glass. Its step scatters from glass to glass by 0.6 to 1.2 V, depending on the layer, so only the mean of many is a prediction. A state's shares are as the DFT code divides it among the atoms, and another division would give other shares.", "zero_of_the_shifts": "The blank only adds HfO₂ to HfO₂, which should shift nothing, yet its vacuum step lies 0.26 ± 0.05 V from that of the stack with no layer, for an unknown cause. So the zero of these shifts is unsure by about that much, and those from the blank were mostly more negative than the measured ones.", "threshold_shift_of_all_cells_V": {"mean": -1.103, "standard_error": 0.084, "cells": 127, "mean_from_the_stack_with_no_layer": -0.842}, "r2SCAN": {"vacuum_step_hafnia_less_silica_eV": -1.977, "slab_gap_eV": 2.603, "highest_filled_state_shares": {"O": 0.93, "Si": 0.04, "Hf": 0.0, "La": 0.0, "Ra": 0.03}, "lowest_empty_state_shares": {"O": 0.4, "Si": 0.0, "Hf": 0.6, "La": 0.0, "Ra": 0.0}, "threshold_shift_V": 0.123, "largest_force_left_eV_per_angstrom": 0.096, "dopants": {"La": {"effective_coordination_number": 4.76, "oxygen_bond_angstrom": 2.383, "share_of_its_oxygens_on_Si": 0.83, "share_of_its_oxygens_on_Hf": 0.22}, "Ra": {"effective_coordination_number": 5.86, "oxygen_bond_angstrom": 2.76, "share_of_its_oxygens_on_Si": 0.52, "share_of_its_oxygens_on_Hf": 0.43}}, "Si_O_Si_bridges": 40, "oxygens_on_one_Si": 16, "O_O_bonds": 0}, "structure_from_the_learned_potentials": {"cell_angstrom": [10.5, 10.5, 30.0], "elements": "O O O O O O O O O O Si O O Si O Si O Si Si Si O O Si O Si Si O O O O O O O O O Si Si Si Si O O O O Si Si Si Si O O O O O O Si O Si Si Si O Si Si O O O Si O O O O O O O Hf O O Hf O O O Hf Hf O Hf O Hf Hf Hf Hf O Hf O O Hf O O O Hf Hf Hf O O O O O O O O O O O O Hf Hf O Hf Hf O O O Hf O O Hf O O O O O Hf O O O O O O Hf O O Hf O O O O Hf O La O O La O Ra Ra O O O La O Ra Ra O O La", "tags": "000000101001100110010111001110000001011111110011010100101011101010111111111211222211112211212122112222211112221211221211111121212122122122112222111111111111111111", "positions_angstrom": [[5.554, 1.892, 6.331], [6.562, 4.452, 5.823], [10.26, 9.547, 7.769], [0.335, 1.472, 8.887], [4.855, 10.169, 7.696], [3.696, 0.195, 5.355], [10.284, 3.446, 11.145], [0.95, 10.071, 5.442], [3.313, 4.817, 15.191], [6.982, 8.707, 7.797], [5.445, 3.518, 6.625], [0.408, 2.022, 15.483], [6.025, 9.27, 10.095], [2.313, 3.588, 6.259], [0.058, 5.784, 8.034], [1.871, 8.758, 10.52], [0.649, 9.741, 10.262], [0.138, 5.9, 6.42], [1.889, 1.726, 8.491], [5.251, 1.26, 15.833], [4.656, 7.613, 8.601], [1.628, 7.538, 9.409], [4.473, 5.862, 15.61], [5.224, 4.148, 12.374], [2.177, 0.62, 5.815], [10.296, 10.442, 9.097], [8.023, 3.66, 9.653], [2.574, 0.974, 12.26], [8.386, 1.912, 11.754], [8.821, 9.131, 5.738], [3.919, 3.954, 6.167], [5.776, 3.847, 8.215], [0.394, 7.495, 6.07], [2.238, 0.575, 7.423], [6.264, 9.827, 5.555], [5.892, 9.853, 11.56], [7.304, 8.705, 6.183], [3.365, 0.687, 10.891], [0.783, 6.143, 9.422], [2.195, 8.178, 11.955], [8.9, 0.086, 9.951], [4.445, 7.156, 14.493], [3.181, 9.706, 10.199], [0.835, 4.672, 11.302], [7.601, 5.665, 6.265], [6.919, 4.729, 9.019], [8.696, 0.322, 11.547], [4.932, 0.667, 11.438], [7.612, 5.646, 7.888], [7.985, 4.379, 12.203], [9.173, 5.46, 5.819], [9.598, 7.788, 13.328], [2.057, 3.175, 7.806], [10.387, 9.056, 6.226], [9.81, 10.44, 12.67], [5.102, 0.3, 6.211], [5.874, 7.604, 13.768], [5.566, 8.991, 8.561], [1.715, 4.522, 12.6], [9.98, 9.214, 13.844], [8.678, 3.364, 11.105], [7.103, 7.134, 5.728], [1.798, 4.914, 9.926], [1.957, 2.213, 5.393], [6.5, 5.031, 12.03], [1.336, 4.87, 5.909], [5.275, 8.783, 12.684], [6.455, 6.472, 12.755], [6.415, 5.443, 10.386], [10.407, 5.998, 10.807], [2.925, 1.744, 9.747], [7.356, 10.133, 12.113], [3.211, 4.03, 20.667], [1.006, 9.317, 14.451], [7.805, 5.753, 17.656], [1.26, 7.287, 23.113], [5.17, 0.291, 17.189], [8.025, 5.054, 20.529], [8.26, 5.922, 24.588], [10.01, 4.622, 24.217], [4.763, 2.038, 23.116], [4.763, 5.919, 24.585], [9.921, 4.006, 20.683], [7.882, 10.282, 20.1], [6.84, 4.084, 16.874], [4.495, 6.763, 19.112], [6.508, 9.871, 24.215], [6.513, 4.626, 24.216], [9.127, 9.766, 15.136], [6.415, 9.063, 20.669], [6.509, 8.398, 22.823], [9.786, 8.198, 18.951], [1.259, 2.037, 23.117], [10.315, 5.762, 19.732], [1.259, 8.727, 24.638], [8.258, 0.669, 24.592], [3.901, 1.213, 18.667], [9.806, 9.348, 20.651], [10.008, 9.873, 24.216], [3.011, 3.148, 22.831], [10.01, 3.148, 22.829], [8.257, 8.728, 24.635], [4.764, 3.479, 24.642], [4.783, 2.631, 21.072], [1.18, 8.367, 20.908], [5.972, 5.272, 15.474], [5.137, 5.091, 20.074], [4.757, 0.669, 24.587], [10.01, 8.398, 22.826], [3.01, 8.4, 22.825], [10.279, 0.418, 19.628], [8.26, 7.286, 23.11], [1.183, 7.047, 18.958], [0.862, 6.62, 17.141], [4.759, 7.287, 23.111], [3.011, 4.622, 24.218], [8.303, 2.509, 21.035], [1.261, 5.918, 24.586], [5.314, 2.789, 16.352], [6.515, 3.674, 20.576], [8.25, 7.869, 21.055], [2.664, 5.738, 19.613], [8.389, 6.609, 19.313], [4.061, 1.101, 14.712], [8.261, 3.479, 24.642], [4.671, 7.791, 21.026], [10.008, 5.87, 22.63], [2.997, 8.224, 18.97], [8.26, 2.036, 23.117], [1.32, 3.412, 21.049], [1.26, 3.476, 24.645], [3.003, 0.621, 22.631], [9.884, 3.102, 18.951], [3.01, 5.871, 22.631], [10.006, 0.62, 22.632], [3.086, 9.338, 20.691], [4.76, 8.727, 24.639], [6.507, 0.621, 22.631], [8.656, 1.512, 19.098], [2.463, 0.399, 19.772], [1.257, 0.668, 24.59], [6.512, 5.871, 22.628], [6.513, 3.149, 22.828], [3.009, 9.874, 24.216], [6.896, 8.08, 14.856], [3.025, 9.637, 13.722], [3.389, 3.13, 18.963], [4.916, 10.223, 20.071], [3.448, 3.149, 13.549], [2.684, 1.266, 17.208], [1.59, 3.676, 17.116], [9.516, 6.08, 15.098], [6.639, 0.748, 15.162], [6.464, 7.78, 19.075], [8.562, 0.793, 17.294], [8.94, 1.689, 14.737], [6.897, 2.935, 18.766], [3.984, 6.453, 10.603], [0.73, 10.274, 17.04], [4.358, 6.357, 17.169], [8.328, 3.668, 15.793], [7.211, 9.508, 16.629]]}, "structure_after_r2SCAN": {"cell_angstrom": [10.5, 10.5, 30.0], "elements": "O O O O O O O O O O Si O O Si O Si O Si Si Si O O Si O Si Si O O O O O O O O O Si Si Si Si O O O O Si Si Si Si O O O O O O Si O Si Si Si O Si Si O O O Si O O O O O O O Hf O O Hf O O O Hf Hf O Hf O Hf Hf Hf Hf O Hf O O Hf O O O Hf Hf Hf O O O O O O O O O O O O Hf Hf O Hf Hf O O O Hf O O Hf O O O O O Hf O O O O O O Hf O O Hf O O O O Hf O La O O La O Ra Ra O O O La O Ra Ra O O La", "tags": "000000101001100110010111001110000001011111110011010100101011101010111111111211222211112211212122112222211112221211221211111121212122122122112222111111111111111111", "positions_angstrom": [[5.554, 1.892, 6.331], [6.562, 4.452, 5.823], [10.26, 9.547, 7.769], [0.335, 1.472, 8.887], [4.855, 10.169, 7.696], [3.696, 0.195, 5.355], [10.231, 3.451, 11.236], [0.95, 10.071, 5.442], [3.004, 5.046, 15.132], [6.982, 8.707, 7.797], [5.445, 3.518, 6.625], [0.067, 2.299, 15.223], [6.046, 9.339, 10.058], [2.313, 3.588, 6.259], [0.058, 5.784, 8.034], [1.84, 8.748, 10.497], [0.614, 9.729, 10.268], [0.138, 5.9, 6.42], [1.889, 1.726, 8.491], [5.079, 1.356, 15.655], [4.656, 7.613, 8.601], [1.61, 7.53, 9.386], [4.114, 6.139, 15.475], [5.156, 4.177, 12.419], [2.177, 0.62, 5.815], [10.296, 10.442, 9.097], [8.076, 3.731, 9.62], [2.517, 0.994, 12.216], [8.19, 1.987, 11.64], [8.821, 9.131, 5.738], [3.919, 3.954, 6.167], [5.776, 3.847, 8.215], [0.394, 7.495, 6.07], [2.238, 0.575, 7.423], [6.264, 9.827, 5.555], [5.863, 9.93, 11.506], [7.304, 8.705, 6.183], [3.338, 0.71, 10.88], [0.75, 6.15, 9.425], [2.107, 8.134, 11.928], [8.876, 0.126, 9.904], [4.212, 7.339, 14.286], [3.151, 9.707, 10.222], [0.805, 4.668, 11.284], [7.601, 5.665, 6.265], [6.919, 4.729, 9.019], [8.62, 0.42, 11.476], [4.914, 0.739, 11.369], [7.612, 5.646, 7.888], [7.925, 4.427, 12.221], [9.173, 5.46, 5.819], [9.468, 8.11, 13.115], [2.057, 3.175, 7.806], [10.387, 9.056, 6.226], [9.75, 10.724, 12.621], [5.102, 0.3, 6.211], [5.722, 7.694, 13.668], [5.566, 8.991, 8.561], [1.743, 4.555, 12.536], [9.865, 9.477, 13.76], [8.631, 3.434, 11.1], [7.103, 7.134, 5.728], [1.734, 4.89, 9.898], [1.957, 2.213, 5.393], [6.422, 5.048, 12.027], [1.336, 4.87, 5.909], [5.207, 8.847, 12.57], [6.358, 6.509, 12.745], [6.365, 5.413, 10.384], [10.364, 5.99, 10.801], [2.937, 1.759, 9.72], [7.321, 10.196, 12.09], [2.684, 4.485, 20.353], [0.853, 9.544, 14.428], [7.373, 6.047, 17.51], [0.724, 7.94, 22.887], [5.006, 0.625, 17.134], [7.492, 5.516, 20.356], [7.724, 6.575, 24.363], [9.474, 5.276, 23.992], [4.227, 2.691, 22.89], [4.227, 6.572, 24.359], [9.398, 4.468, 20.42], [7.373, 10.727, 19.82], [6.531, 4.323, 16.646], [3.98, 7.212, 18.866], [5.972, 10.524, 23.989], [5.977, 5.279, 23.99], [8.946, 9.975, 15.038], [5.901, 9.516, 20.392], [5.973, 9.052, 22.597], [9.245, 8.651, 18.676], [0.724, 2.69, 22.891], [9.792, 6.229, 19.523], [0.723, 9.38, 24.412], [7.722, 1.322, 24.366], [3.566, 1.709, 18.358], [9.292, 9.79, 20.379], [9.472, 10.526, 23.99], [2.475, 3.801, 22.605], [9.475, 3.802, 22.604], [7.721, 9.381, 24.409], [4.228, 4.132, 24.416], [4.26, 3.134, 20.844], [0.665, 8.862, 20.686], [5.614, 5.561, 15.412], [4.627, 5.557, 19.837], [4.221, 1.322, 24.362], [9.474, 9.051, 22.6], [2.474, 9.053, 22.6], [9.809, 0.898, 19.481], [7.724, 7.94, 22.884], [0.663, 7.482, 18.694], [0.394, 7.0, 16.918], [4.223, 7.94, 22.885], [2.476, 5.276, 23.992], [7.78, 2.999, 20.809], [0.725, 6.571, 24.36], [5.153, 2.967, 15.858], [5.994, 4.126, 20.32], [7.72, 8.353, 20.832], [2.15, 6.194, 19.356], [7.866, 7.02, 19.099], [3.908, 1.031, 14.585], [7.725, 4.133, 24.416], [4.142, 8.301, 20.776], [9.472, 6.523, 22.404], [2.475, 8.678, 18.704], [7.724, 2.689, 22.892], [0.792, 3.826, 20.815], [0.724, 4.129, 24.419], [2.467, 1.274, 22.405], [9.335, 3.577, 18.71], [2.474, 6.525, 22.405], [9.47, 1.273, 22.406], [2.574, 9.844, 20.371], [4.224, 9.38, 24.413], [5.972, 1.274, 22.405], [8.179, 1.929, 18.864], [2.033, 0.848, 19.324], [0.721, 1.321, 24.364], [5.976, 6.524, 22.402], [5.977, 3.802, 22.602], [2.473, 10.527, 23.99], [6.693, 8.171, 14.811], [2.872, 9.592, 13.652], [2.898, 3.596, 18.685], [4.422, 10.728, 19.904], [3.33, 3.192, 13.655], [2.538, 1.782, 16.804], [0.998, 4.123, 16.825], [8.979, 6.443, 14.85], [6.442, 0.777, 14.994], [5.968, 8.206, 18.828], [8.236, 1.218, 17.083], [8.617, 1.95, 14.511], [6.341, 3.276, 18.546], [3.916, 6.4, 10.622], [0.498, 10.733, 16.877], [3.917, 6.829, 16.943], [8.035, 3.957, 15.591], [7.098, 9.721, 16.52]]}, "run_times": ["melt and quench of 2 cells with the learned potential PET-MAD, 64 runs (162 atoms): 2,928 to 5,736 s each on 4 vCPUs (AMD EPYC, Intel Xeon).", "r²SCAN relaxation, 128 runs (162 atoms): 255 to 2,929 s each on 16 vCPUs (AMD EPYC, Intel Xeon).", "HSE06 single point, 4 runs (162 atoms): 498 to 577 s each on 16 vCPUs (AMD EPYC)."]}